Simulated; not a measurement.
{"formula": "Ti2VGa", "space_group": "P4/mmm", "property": "electric field gradients and quadrupole couplings", "method": {"name": "r²SCAN", "program": "dft", "known_error": "In our tests on 74 crystals, none a known magnet or with a U, 83 quadrupole couplings lay typically 10% from the measured ones, but small ones can be far off, and in four salts with nearly degenerate d orbitals Fe's Mössbauer splittings were mostly 1.6 to 3 times too large."}, "notes": ["The gradients are for atoms at rest. Vzz is the tensor's principal value of largest size. A coupling is the size of eQVzz/h, for the isotope's tabulated quadrupole moment Q (Stone, IAEA, INDC(NDS)-0833, 2021).", "The gradients are those of the magnetic state, whose order, uneven filling of the orbitals or slight distortion can give a site a gradient or an asymmetry that the structure's symmetry forbids. Where it makes a site's atoms differ, the largest is given. An NQR line leaves out the hyperfine field of that order, which would split it.", "The remaining notes are on the crystal's structure and ground state.", "r²SCAN can give a metal moments that are too large, or that the real one lacks, and can choose the wrong order."], "caution": "Some of these results are doubtful; see the notes after them.", "structure": {"cell": {"a": 3.215, "c": 6.043}, "sites": [["Ti", "2g", 0, 0, 0.247], ["V", "1c", 0.5, 0.5, 0], ["Ga", "1d", 0.5, 0.5, 0.5]], "relaxed_in": "r²SCAN", "starting_structure": "a calculated one from the Alexandria database"}, "values": {"sites": {"Ti": {"Vzz_1e21_V_per_m2": -0.61, "asymmetry": 0.0, "isotope": "49Ti", "quadrupole_coupling_size_MHz": 3.65, "highest_NQR_line_MHz": 0.783}, "V": {"Vzz_1e21_V_per_m2": 3.25, "asymmetry": 0.0, "isotope": "51V", "quadrupole_coupling_size_MHz": 4.09, "highest_NQR_line_MHz": 0.877}, "Ga": {"Vzz_1e21_V_per_m2": -3.66, "asymmetry": 0.0, "Vzz_axis": "along c (towards a neighbouring V)", "isotope": "69Ga", "quadrupole_coupling_size_MHz": 15.1, "highest_NQR_line_MHz": 7.56}}}, "ground_state": {"method": "r²SCAN", "program": "dft", "energy_above_hull_meV_per_atom": 25, "magnetic_order": "antiferromagnetic"}, "notes_on_the_results": {"notes": ["By Löwdin's projections, Ga's p orbital along the axis of Vzz holds 1.01 electrons, and the two across it 0.87 each on average. These counts move charge from anions to cations, so they compare only between sites with like neighbours, and to about 0.03 electron. In our tests an imbalance of under 0.2 electron followed the gradient poorly.", "At Ti and V, a coarser mesh of k-points may change the gradient by up to a quarter, or by 0.04 × 10²¹ V/m² where it is small."]}, "run_times": {"this_property": ["r²SCAN single point with electric field gradients, 2 runs (8 atoms, spin-polarised): 22 s (1,600 k-points) and 36 s (3,200 k-points) on 16 vCPUs (AMD EPYC).", "r²SCAN single point (8 atoms, 1,728 k-points, spin-polarised): 29 s on 16 vCPUs (AMD EPYC).", "Together these used 23 vCPU-minutes."]}}